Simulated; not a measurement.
{"formula": "C16H8F8I4S2", "space_group": "P-1", "property": "Bader charges", "method": {"name": "r²SCAN+rVV10, with Bader's analysis of the density", "program": "our DFT code", "known_error": "In our tests on over 100 crystals, our DFT code's and VASP's mean charges of an element differed by 0.01 e in the median, and by about 0.3 e at most, in perchlorates, where our DFT code's match a calculation with all the electrons."}, "notes": ["Sites are numbered by element in the order of the structure's list, and are given only where an element's atoms differ by 0.05 e or more.", "A Bader charge is not an oxidation state: in a salt it's usually smaller, and in an alloy it also counts how the atoms share the space.", "Our own script averages the atoms' charges, and gives any maximum of the density on a bond between two like atoms of a non-metal or metalloid to those atoms.", "The values leave out spin–orbit coupling.", "The remaining notes are on the crystal's structure and ground state.", "In a crystal of molecules, the gap in r²SCAN+rVV10 was typically 35 to 45% narrower than by G₀W₀ in our tests."], "structure": {"cell": {"a": 6.364, "b": 8.273, "c": 11.491, "alpha": 65.5, "beta": 91.24, "gamma": 81.39}, "sites": [["C", "2i", 0.0656, 0.2724, 0.0396], ["C", "2i", 0.0874, 0.6763, 0.2008], ["C", "2i", 0.0942, 0.3916, 0.8114], ["C", "2i", 0.1161, 0.7956, 0.9723], ["C", "2i", 0.1699, 0.3644, 0.9334], ["C", "2i", 0.1904, 0.7693, 0.0944], ["C", "2i", 0.2633, 1.0095, 0.4503], ["C", "2i", 0.3348, 0.1834, 0.4348], ["H", "2i", 0.1398, 0.0364, 0.3739], ["H", "2i", 0.1992, 0.2783, 0.439], ["H", "2i", 0.1987, 0.9463, 0.5427], ["H", "2i", 0.4009, 0.2466, 0.3428], ["S", "2i", 0.4719, 0.8445, 0.4371], ["I", "2i", 0.2499, 0.5293, 0.6509], ["I", "2i", 0.2781, 0.9316, 0.8131], ["F", "2i", 0.1433, 0.2529, 0.1549], ["F", "2i", 0.1643, 0.6567, 0.3159], ["F", "2i", 0.3424, 0.4286, 0.9507], ["F", "2i", 0.3607, 0.8363, 0.1117]], "relaxed_in": "r²SCAN+rVV10", "starting_structure": "a measured one from the Crystallography Open Database"}, "values": {"mean_charges_e": {"C": 0.24, "H": 0.07, "S": 0.0, "I": 0.26, "F": -0.68}, "charges_of_unlike_sites_e": {"C1": 0.6, "C2": 0.61, "C3": -0.16, "C4": -0.15, "C5": 0.63, "C6": 0.62, "C7": -0.1, "C8": -0.1}, "mean_basin_volumes_Å3": {"C": 9.1, "H": 6.2, "S": 23.5, "I": 42.2, "F": 15.7}}, "ground_state": {"method": "r²SCAN+rVV10", "program": "our DFT code", "energy_above_hull_meV_per_atom": 344, "magnetic_order": "none"}, "notes_on_the_results": {"notes": ["The remaining notes are on the crystal's structure and ground state.", "Its volume ends 5% smaller than in the measured structure from which it began. The calculation leaves out thermal and zero-point expansion."]}, "run_times": {"this_property": ["Our DFT code, r²SCAN+rVV10 single point with Bader charges (38 atoms, 72 k-points): 30 s on 16 vCPUs (AMD EPYC)."]}}